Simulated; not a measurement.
{"material": "amorphous Ta₇₂Ga₁₇Hf₁₁ oxide", "family": "optical oxide films and glasses", "design": {"base": "Ta", "second": "Ga", "second_percent": 17, "third": "Hf", "third_percent": 11, "fourth": null, "fourth_percent": 0}, "nominal_atomic_percent": {"Ga": 5.19, "Hf": 3.36, "O": 69.47, "Ta": 21.98}, "method": "One cell of this glass, which learned potentials quenched from the melt and DFT then relaxed. One cell's values scatter about the glass's. Springs kept the hot anions from pairing. So fast a quench leaves more disorder than a real glass has, and the composition may really crystallise or unmix. VASP then calculated the cells in r²SCAN+rVV10 at one k-point, without spin. A learned potential proposes how the ions follow a strain or a field, and directions in which it slides are pinned. That can leave one cell's modulus a fifth too high. The moduli are Voigt's averages, an upper bound. Neighbours are counted within 1.32 times the cation's usual distance to its three nearest anions, and their means are over the cations. The mean bond length averages each kind of bond's median. The formation energy is from the elements' crystals and molecules, with no correction. The electrons' responses are plain r²SCAN's. The spectrum is of independent electrons on a finer mesh, with the empty bands raised by HSE06's shift. Tauc's line is fitted where α is 30,000 to 200,000 per cm, and no gap is given where it ends well below the cells' lowest transitions. The index is at 633 nm, from ε∞ in a finite field, with that spectrum's dispersion.", "check_against_measurements": {"summary": "Against measurements on dense films and bulk glasses of oxides and oxynitrides, this method's mean error, and its root-mean-square error in a change, were: density 1% low and 5% (45 cases); Young's modulus 18% low and 21% (29 cases); index 1% high and 3% (34 cases); dielectric constant κ 3% low and 37% (76 cases); Tauc gap 13% low and 23% (31 cases, and 1 with no value). Over amorphous materials of all sorts, they were 1% high and 2% for 50 bond lengths, and 1% high and 13% for 53 coordination numbers. No formation energy or thermal conductivity was compared.", "properties": {"density": {"bar": "met", "least_change_taken_as_resolved": "12%"}, "Young's modulus": {"bar": "missed, with an error in a change of 21% (23% among films), against a bar of 11% and 64% for predicting no change", "least_change_taken_as_resolved": "26%"}, "refractive index": {"bar": "missed, with an error in a change of 4.1% among films, against a bar of 3.5% and 19% for predicting no change", "least_change_taken_as_resolved": "7%"}, "dielectric constant κ": {"bar": "missed, with an error in a change of 37% (45% among films), against a bar of 15% and 90% for predicting no change", "least_change_taken_as_resolved": "57%"}, "Tauc gap": {"bar": "missed, with an error in a change of 23%, against a bar of 9% and 39% for predicting no change", "least_change_taken_as_resolved": "26%"}, "mean bond length": {"bar": "missed, with an error in a change of 2.7% among films, against a bar of 2% and 22% for predicting no change", "least_change_taken_as_resolved": "4%"}, "mean coordination number": {"bar": "missed, with an error in a change of 13% (15% among films), against a bar of 10% and 69% for predicting no change", "least_change_taken_as_resolved": "17%"}}}, "atoms_in_the_cell": {"Ga": 6, "Hf": 3, "O": 70, "Ta": 22}, "density_g_per_cm3": 7.136, "youngs_modulus_gpa": 91.85, "mean_coordination": 5.581, "mean_bond_length_angstrom": 1.969, "formation_energy_ev_per_atom": -2.917, "static_dielectric_constant": 15.659, "refractive_index": 2.028, "tauc_gap_ev": 4.716, "bulk_modulus_gpa": 75.952, "shear_modulus_gpa": 35.369, "electronic_dielectric_constant": 3.96, "hse06_gap_between_levels_at_gamma_ev": 4.86, "failures": [], "structure_from_the_learned_potential": {"cubic_cell_side_angstrom": 11.296, "positions_angstrom": {"Ga": [[2.278, 9.876, 6.698], [1.593, 9.921, 0.746], [3.521, 1.786, 7.344], [2.921, 7.104, 7.681], [0.99, 1.949, 1.754], [0.316, 5.213, 2.764]], "Hf": [[5.802, 6.724, 1.152], [0.22, 8.556, 4.221], [6.315, 3.335, 2.022]], "O": [[5.039, 5.069, 2.369], [3.912, 6.301, 0.322], [5.958, 7.015, 10.386], [4.731, 7.664, 2.691], [7.558, 6.765, 2.274], [7.253, 10.605, 10.532], [6.347, 5.028, 8.791], [2.623, 4.824, 10.062], [3.408, 11.228, 7.291], [1.487, 5.827, 1.525], [3.963, 10.724, 3.656], [0.955, 9.41, 7.946], [4.572, 10.448, 9.921], [11.265, 1.685, 5.209], [6.98, 9.867, 3.68], [10.461, 7.773, 6.028], [4.839, 5.343, 5.224], [0.465, 4.187, 5.535], [10.566, 5.414, 7.867], [9.869, 8.684, 2.995], [2.303, 1.686, 3.21], [8.916, 0.342, 4.317], [2.044, 9.388, 4.981], [2.597, 4.412, 3.891], [3.051, 7.151, 9.496], [2.776, 7.232, 4.029], [0.097, 6.117, 10.324], [4.017, 1.481, 11.253], [2.556, 2.174, 8.847], [8.787, 4.498, 10.07], [1.563, 6.588, 6.69], [10.918, 10.22, 5.328], [8.298, 0.742, 6.663], [8.752, 7.154, 8.176], [10.699, 1.032, 1.847], [2.008, 0.367, 1.265], [8.548, 10.403, 1.62], [9.778, 5.274, 2.521], [6.214, 1.133, 5.391], [6.98, 8.551, 0.817], [7.903, 2.071, 2.165], [6.574, 2.18, 11.236], [5.84, 0.544, 8.182], [4.782, 2.162, 2.469], [5.004, 2.914, 7.283], [6.827, 6.581, 6.518], [2.637, 2.335, 5.891], [7.256, 4.264, 3.579], [1.346, 9.106, 2.587], [7.196, 3.737, 6.409], [9.33, 9.477, 9.423], [8.335, 9.469, 6.276], [0.396, 3.376, 2.903], [3.653, 8.748, 7.381], [3.438, 9.711, 1.418], [6.444, 8.909, 8.664], [0.238, 6.493, 4.151], [7.506, 2.498, 8.809], [0.48, 10.653, 10.617], [4.837, 3.888, 10.271], [8.027, 7.567, 4.389], [10.708, 0.408, 7.845], [4.251, 5.787, 7.788], [1.553, 2.863, 0.282], [9.22, 5.649, 5.471], [5.745, 9.927, 6.246], [5.537, 11.206, 1.346], [1.482, 8.256, 0.011], [8.823, 7.281, 10.677], [6.76, 4.739, 0.567]], "Ta": [[10.986, 10.256, 9.03], [8.038, 8.708, 2.591], [9.698, 6.024, 9.506], [10.173, 0.436, 5.968], [2.996, 2.929, 10.444], [6.988, 3.754, 10.133], [3.86, 5.73, 3.708], [8.442, 5.664, 3.691], [3.774, 0.57, 2.13], [11.238, 5.843, 6.148], [5.89, 5.047, 6.822], [4.532, 5.808, 9.783], [3.257, 8.978, 3.175], [1.508, 2.844, 4.563], [1.832, 6.477, 11.106], [5.735, 0.377, 10.902], [5.004, 10.069, 8.086], [7.112, 10.76, 5.356], [7.595, 8.715, 10.187], [6.744, 1.982, 7.109], [8.559, 7.61, 6.327], [9.03, 0.667, 2.453]]}}, "structure_relaxed_by_dft": {"cubic_cell_side_angstrom": 11.211, "positions_angstrom": {"Ga": [[1.981, 9.798, 6.557], [1.548, 9.87, 0.864], [3.707, 1.712, 7.267], [2.706, 7.153, 7.695], [0.992, 1.925, 1.698], [0.198, 4.969, 2.729]], "Hf": [[5.749, 6.701, 1.18], [0.444, 8.229, 4.162], [6.269, 3.319, 2.034]], "O": [[4.921, 5.016, 2.375], [3.832, 6.266, 0.389], [5.804, 7.12, 10.347], [4.744, 7.598, 2.85], [7.532, 6.703, 2.243], [7.199, 10.607, 10.451], [6.296, 5.129, 8.756], [2.565, 4.829, 9.936], [3.162, 11.077, 7.157], [1.3, 5.46, 1.393], [3.98, 10.674, 3.692], [0.964, 9.025, 8.012], [4.61, 10.599, 9.708], [0.095, 1.511, 5.367], [7.079, 9.903, 3.585], [10.435, 7.671, 5.903], [4.685, 5.588, 5.195], [0.423, 4.012, 5.575], [10.438, 5.219, 7.843], [9.925, 8.43, 2.977], [2.292, 1.62, 3.203], [9.152, 0.185, 4.254], [2.348, 8.898, 5.0], [2.53, 4.342, 3.915], [2.937, 7.182, 9.501], [2.376, 7.115, 3.399], [0.056, 6.269, 10.164], [4.018, 1.564, 0.006], [2.646, 2.16, 8.708], [8.742, 4.377, 10.027], [1.535, 6.454, 6.56], [0.159, 10.024, 5.524], [8.3, 0.864, 6.568], [8.812, 7.139, 8.056], [10.587, 1.049, 1.638], [2.056, 0.416, 1.194], [8.66, 10.228, 1.525], [9.574, 5.018, 2.489], [6.33, 1.268, 5.145], [6.883, 8.531, 0.873], [7.79, 1.971, 2.3], [6.576, 2.259, 0.045], [5.407, 0.821, 7.688], [4.751, 2.19, 2.519], [5.006, 3.206, 7.04], [6.787, 6.678, 6.487], [2.812, 2.267, 5.802], [7.097, 4.271, 3.638], [1.328, 9.38, 2.721], [7.232, 3.918, 6.375], [9.217, 9.314, 9.463], [8.565, 9.585, 6.166], [0.329, 3.165, 2.975], [3.628, 8.692, 7.354], [3.463, 9.656, 1.423], [6.356, 8.944, 8.575], [0.125, 6.207, 4.107], [7.251, 2.439, 8.738], [0.467, 10.458, 10.63], [4.777, 3.897, 10.157], [7.943, 7.575, 4.351], [10.657, 0.195, 7.885], [4.168, 5.89, 7.766], [1.471, 2.834, 0.188], [9.087, 5.639, 5.491], [5.848, 9.92, 6.169], [5.526, 11.138, 1.378], [1.451, 8.118, 0.351], [8.55, 7.129, 10.569], [6.634, 4.796, 0.562]], "Ta": [[10.918, 9.964, 9.065], [8.099, 8.624, 2.557], [9.577, 5.972, 9.437], [10.203, 0.213, 6.002], [2.96, 2.933, 10.318], [6.922, 3.784, 10.049], [3.705, 5.724, 3.622], [8.343, 5.614, 3.691], [3.758, 0.596, 2.169], [11.081, 5.673, 6.135], [5.757, 5.153, 6.758], [4.454, 5.834, 9.72], [3.296, 8.925, 3.162], [1.531, 2.726, 4.617], [1.774, 6.398, 11.08], [5.713, 0.481, 10.878], [4.855, 10.051, 7.874], [7.183, 10.796, 5.255], [7.418, 8.687, 10.138], [6.735, 2.165, 6.89], [8.528, 7.645, 6.252], [9.018, 0.609, 2.398]]}}, "run_times": ["melt and quench on the learned potential PET-MAD-S 1.6, 6 runs (98 to 102 atoms): 5,627 to 9,363 s each on 4 vCPUs (AMD EPYC).", "r²SCAN+rVV10 relaxation in VASP, 6 runs (98 to 102 atoms): 803 to 2,530 s each on 16 vCPUs (AMD EPYC, Intel Xeon).", "r²SCAN response to a field in VASP, 4 runs (98 to 102 atoms): 1,320 to 1,817 s each on 16 vCPUs (Intel Xeon).", "r²SCAN+rVV10 force constants in VASP, 4 runs (98 to 102 atoms): 923 to 1,598 s each on 16 vCPUs (AMD EPYC, Intel Xeon).", "r²SCAN+rVV10 elastic constants in VASP, 6 runs (98 to 102 atoms): 1,711 to 2,805 s each on 16 vCPUs (AMD EPYC, Intel Xeon).", "HSE06 levels in VASP, 4 runs (98 to 102 atoms): 269 to 382 s each on 16 vCPUs (Intel Xeon).", "r²SCAN optical spectrum in VASP, 4 runs (98 to 102 atoms): 473 to 681 s each on 16 vCPUs (Intel Xeon)."]}